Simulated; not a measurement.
{"formula": "Pd2PtZn4", "space_group": "Cmmm", "property": "orbital make-up of the electronic states", "method": {"name": "r²SCAN, with Löwdin's projections of the states", "program": "our DFT code", "known_error": "In our tests on 61 crystals, our DFT code and VASP agreed within 0.05 eV on a centre and 1 point on a share nine times in ten, but another choice of orbitals often changes a share by 10 to 60% of itself, and typically moves a centre by 0.1 eV, or by 0.3 for an early metal's d and 0.7 for a metal's p."}, "notes": ["Our DFT code projects the states on free atoms' orbitals, made orthogonal by Löwdin's method, and our own script averages over energy, so counts and shares are approximate.", "A shell's centre is the mean energy of the middle 80% of its filled states, over all its element's atoms, and its marks are the means around their 10% and 90% points. Its count includes its share of the bonds, so a formally empty shell has one too.", "In our tests against measurement (in arXiv:1505.05245 and arXiv:2007.11150), r²SCAN put the d states of Zn and Cd 1.6 to 3.2 eV too high.", "Energies are from the Fermi level, and states are counted down to −12 eV, or −17 for Zn 3d. A shell may have gaps between its marks, so its centre is a mean and needn't be a level. Weight in a distant band can pull a mark far out, and the centre too.", "Densities of states are of both spins, and are converged to about 5%, except beside narrow peaks and in dips. Those at the Fermi level are averaged over about 0.1 eV, so beside a steep edge they take in its tail.", "These states are calculated without spin–orbit coupling, which would split Pt 5d."], "caution": "Some of these results are doubtful; see the notes after them.", "structure": {"cell": {"a": 5.877, "b": 8.532, "c": 4.267}, "sites": [["Pd", "4i", 0, 0.2622, 0], ["Pt", "2c", 0.5, 0, 0.5], ["Zn", "4f", 0.25, 0.25, 0.5], ["Zn", "4g", 0.2243, 0, 0]], "relaxed_in": "r²SCAN", "starting_structure": "a calculated one from the Alexandria database"}, "values": {"filled_shells": {"Pd 4d": {"electrons_per_atom": 9.6, "centre_eV": -3.45, "lower_mark_eV": -5.7, "upper_mark_eV": -2.0}, "Pt 5d": {"electrons_per_atom": 9.4, "centre_eV": -3.34, "lower_mark_eV": -5.9, "upper_mark_eV": -1.8}, "Zn 3d": {"electrons_per_atom": 10.0, "centre_eV": -7.41, "lower_mark_eV": -7.8, "upper_mark_eV": -6.6}}, "states_at_the_fermi_level_per_eV_per_atom": 0.28, "mean_states_per_eV_per_atom_in_ranges_from_the_fermi_level": {"−1.5 to 0 eV": 0.27, "−0.3 to 0 eV": 0.27, "0 to 0.3 eV": 0.32, "0 to 1.5 eV": 0.3}, "shares_at_the_fermi_level_percent": {"Pd 4d": 16, "Pt 5d": 10, "Zn 3d": 1, "the rest": 72}, "states_at_the_fermi_level_per_eV_per_atom_of_its_element": {"Pd 4d": 0.16, "Pt 5d": 0.2, "Zn 3d": 0.007}}, "ground_state": {"method": "r²SCAN", "program": "our DFT code", "energy_above_hull_meV_per_atom": 55, "magnetic_order": "none"}, "notes_on_the_results": {"notes": ["Within 1.5 eV of the Fermi level the density of states, per eV and atom and averaged over about 0.1 eV, is highest (0.38) at +0.30 eV. Within 1.5 eV of the Fermi level it is lowest (0.22) at −1.10 eV.", "The rest of the states lies in shells that aren't named, such as most elements' outer s, or in no orbital, as between the atoms. At the Fermi level it is so large that the named shells are a poor description. Most metals' empty p shells aren't projected on, so their neighbours' counts and shares take in part of that weight."]}, "run_times": {"this_property": ["Our DFT code, r²SCAN single point with density of states (7 atoms, 8×8×8 k-mesh, 2,940-point k-mesh for the density of states): 18 s on 16 vCPUs (AMD EPYC)."]}}